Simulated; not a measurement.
{"formula": "C15H11BrO2S", "space_group": "P-1", "property": "band gap under pressure", "method": {"name": "r²SCAN+rVV10, from cells of slightly less and more volume with the shape and atoms relaxed, at 0 K", "program": "dft", "known_error": "In our tests of r²SCAN on nine mostly stiff crystals without moments, the gap's dE/d ln V was on average 1.0 eV from the measured one and its dE/dP 7 meV per GPa, though a soft crystal's error per GPa can be many times that."}, "notes": ["Its molecules, chains or layers are only weakly bound to one another, so the modulus, and any slope per GPa, is rough.", "The remaining notes are on the crystal's structure and ground state.", "In a crystal of molecules, the gap in r²SCAN+rVV10 was typically 35 to 45% narrower than by G₀W₀ in our tests."], "caution": "Some of these results are doubtful; see the notes after them.", "structure": {"cell": {"a": 8.219, "b": 7.664, "c": 10.738, "alpha": 92.21, "beta": 94.53, "gamma": 110.71}, "sites": [["C", "2i", -0.0009, 0.2472, 0.4661], ["C", "2i", 0.0146, 0.2221, 0.2379], ["C", "2i", 0.0557, 0.8635, 0.8801], ["C", "2i", 0.0704, 0.7397, 0.423], ["C", "2i", 0.0745, 0.8418, 0.6569], ["C", "2i", 0.0732, 0.3644, 0.6677], ["C", "2i", 0.0918, 0.4201, 0.7949], ["C", "2i", 0.2154, 0.0121, 0.8953], ["C", "2i", 0.2336, 0.9931, 0.673], ["C", "2i", 0.2218, 0.4099, 0.6023], ["C", "2i", 0.2599, 0.519, 0.8488], ["C", "2i", 0.304, 0.0765, 0.7916], ["C", "2i", 0.309, 1.0047, 0.3086], ["C", "2i", 0.3892, 0.5105, 0.6554], ["C", "2i", 0.4067, 0.5658, 0.782], ["H", "2i", -0.0194, 0.3894, 0.849], ["H", "2i", 0.0132, 0.1885, 0.0392], ["H", "2i", 0.1358, 0.342, 0.2496], ["H", "2i", 0.212, 0.9575, 0.2273], ["H", "2i", 0.2711, 0.0784, 0.9877], ["H", "2i", 0.3007, 0.0494, 0.5924], ["H", "2i", 0.2853, 0.1117, 0.3665], ["H", "2i", 0.4265, 0.194, 0.8016], ["H", "2i", 0.4413, 0.0572, 0.2805], ["H", "2i", 0.4649, 0.3591, 0.1701], ["H", "2i", 0.4973, 0.4602, 0.3961], ["O", "2i", 0.1772, 0.337, 0.481], ["O", "2i", 0.3119, 0.6624, 0.3099], ["S", "2i", 0.2942, 0.8077, 0.3995], ["Br", "2i", 0.2933, 0.5907, 0.0231]], "relaxed_in": "r²SCAN+rVV10", "starting_structure": "a measured one from the Crystallography Open Database"}, "values": {"gap_slope_with_pressure_meV_per_GPa": -40.2, "gap_slope_with_log_volume_eV": 0.46, "least_direct_gap_slope_with_log_volume_eV": null, "hydrostatic_bulk_modulus_GPa": 11.4}, "ground_state": {"method": "r²SCAN+rVV10", "program": "dft", "energy_above_hull_meV_per_atom": 243, "band_gap_eV": 2.89, "magnetic_order": "none"}, "notes_on_the_results": {"notes": ["With 2% less and more volume (steps of 0.02 in ln V), and the shape and atoms relaxed, the pressure changes by +0.25 and −0.21 GPa, which is a bulk modulus of 11.4 GPa. Each 1% of volume changes a by −0.01%, b by 0.90% and c by 0.27%, and the angles too.", "The r²SCAN+rVV10 gap changes by −11 meV when squeezed and by +7 meV when stretched, so dE/d ln V is 0.46 eV and dE/dP is −40.2 meV per GPa.", "The least direct gap changes by −25 meV when squeezed and by +8 meV when stretched. Those make no single slope. The squeezed side alone gives a dE/d ln V of 1.24 eV and the stretched side 0.40, and neither counts as a result.", "A slope of under 1 eV in the volume is within the method's error, so even its sign is unsure.", "The remaining notes are on the crystal's structure and ground state.", "Its cell's b ends 6% shorter than in the measured structure from which it began. The calculation leaves out thermal and zero-point expansion."]}, "run_times": {"this_property": ["r²SCAN+rVV10 relaxation in a fixed cell, 11 runs (60 atoms, 64 k-points): from 28 s (1 step) to 3.6 min (11 steps) on 16 vCPUs, summing to 21 min.", "r²SCAN+rVV10 single point with band energies, 3 runs (60 atoms, 18 k-points): from 21 s (bands at 37 k-points) to 42 s (bands at 68 k-points) on 16 vCPUs (Intel Xeon), summing to 88 s.", "Together these used 6.0 vCPU-hours."]}}